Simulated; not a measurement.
{"material": "amorphous Al₀.₇Y₀.₃O₁.₅ on Si", "family": "amorphous insulators on silicon, germanium and other cubic channels", "design": {"channel": "Si", "host": "Al", "guest": "Y", "share": 0.3, "nitrogen": 0}, "what": "one periodic stack of amorphous Al₀.₇Y₀.₃O₁.₅ and Si(001), with two interfaces", "formula": "Al35Y15O91Si88", "method": "A stack is periodic, with two abrupt interfaces on Si(001), and has no native oxide, interlayer, hydrogen or fixed charge. The insulator has just enough extra anions to take the electrons of the faces' cut bonds. The insulator was melted and quenched between the faces by the learned potential PET-MAD, with every mass set to 25 u, under restraints that keep the channel whole, its back bonds free of anions, the anions apart and the film unpolarised. Then r²SCAN relaxed it for up to about eight steps at one k-point, with the channel's inner planes held, and lined up the two sides by the potentials at their atoms. The insulator's edges are medians over 6 cells of the glass alone, which PET-MAD quenched and r²SCAN relaxed. They are from PBE0 with 1/ε∞ of exact exchange, in one snapshot of PET-MAD's zero-point and 300 K vibrations. The channel's edges are HSE06's at r²SCAN's lattice, with the valence edge raised as spin–orbit coupling raises r²SCAN's. The code is our DFT code, but for the channel's lattice and spin–orbit shift and the glass's ε∞, which are VASP's.", "check_against_measurements": {"summary": "This method failed its check, against internal photoemission from one group on 12 channels and photoemission from seven groups on silicon. Between channels, a change in the insulator's conduction edge over the channel's valence edge was 0.68 eV off (root mean square), where 0.5 was allowed and predicting no change gives 0.70. A change of insulator was 0.69 eV off for electrons, against 0.64, and 0.87 for holes, against 0.92. Without silica, both were about twice as far off as predicting no change. Against internal photoemission, the conduction edges of insulators other than silica lay 0.5 eV too low on silicon, on average, and 0.5 eV too high on germanium. Barriers for holes were 0.7 eV too high on average, and Al₂O₃'s and HfO₂'s on silicon 0.9 to 2.3 eV too high. Nine of the alloy channels weren't compared, SiGe among them. The channel's gap, which the barrier for electrons subtracts, is unchecked, as are the density, the permittivity and the bonds.", "properties": {}}, "caveats": ["The potential feels no long-range field, and it sets where the ions near the interface end up, and so the interface's dipole. Melting eight pairs again in r²SCAN moved their mean barriers by up to 0.7 eV, and the standard errors leave that out.", "A stack has a gap if r²SCAN gives it over 0.3 eV at its one k-point. The others are averaged in, and the mean is unsound if they are the majority.", "By our own rule, a cell is partly crystallised if its cations' strongest Bragg peak is over half a perfect crystal's. Glassy ones have 0.15 to 0.4 of it, and some lie between.", "The hybrid's gaps of these glasses can miss those of real films by about 2 eV either way. Silica's is 9.9 eV against a measured 8.9 (Afanas'ev and Stesmans, 2000)."], "why_null": "On silicon, melts by this potential put the conduction edges of Al₂O₃, AlN and ZrO₂ 0.9 to 1.7 eV below those from internal photoemission, so such melts' barriers are left null where the cations are mostly Al or mostly Zr.", "against_photoemission": "This very pair wasn't compared. In the check's Al₂O₃ on Si, the insulator's conduction edge over the channel's valence edge is 1.37 eV below the median of 4 series of measurements (whose values span 0.6 eV), and the barrier for holes is 1.87 eV above the median of 6 series of measurements (whose values span 1.0 eV). This design may miss by another amount.", "this_stack": {"electron_barrier_ev": null, "hole_barrier_ev": null, "r2scan_gap_at_one_k_point_ev": 0.309}, "mean_of_all_stacks": {"electron_barrier_ev": null, "hole_barrier_ev": null, "percent_with_a_gap": 100.0}, "partly_crystallised": false, "strongest_bragg_peak_of_the_cations": 0.359, "mean_atom_of_the_channel_faces": {"bonds_to_insulator_anions": 1.938, "bonds_to_insulator_cations": 0.0, "bonds_along_the_face": 0.0, "share_with_under_four_bonds": 0.062}, "largest_force_left_ev_angstrom": 0.04, "quench_ps": 13.8, "structure_from_learned_potential": {"lattice_angstrom": [[10.88, 0.0, 0.0], [0.0, 10.88, 0.0], [0.0, 0.0, 31.074]], "sites_fractional": [["Si", 0.0325, 0.0091, 0.4372], ["Si", 0.2386, 0.2157, 0.4443], ["Si", 0.0211, 0.5166, 0.4444], ["Si", 0.2326, 0.7257, 0.4409], ["Si", 0.527, 0.0236, 0.4443], ["Si", 0.7234, 0.2389, 0.4399], ["Si", 0.521, 0.5179, 0.4364], ["Si", 0.7302, 0.7241, 0.4362], ["Si", 0.1307, 0.3697, 0.4013], ["Si", 0.3783, 0.1183, 0.3965], ["Si", 0.1345, 0.8702, 0.3931], ["Si", 0.3744, 0.6235, 0.3953], ["Si", 0.6233, 0.3735, 0.3924], ["Si", 0.8747, 0.1227, 0.3996], ["Si", 0.6268, 0.8781, 0.3974], ["Si", 0.8785, 0.6173, 0.3956], ["Si", 0.9989, 0.2515, 0.3541], ["Si", 0.2552, 0.9984, 0.35], ["Si", 0.9994, 0.7487, 0.3512], ["Si", 0.2483, 0.4958, 0.3524], ["Si", 0.4958, 0.2481, 0.3506], ["Si", 0.7528, 0.0008, 0.3522], ["Si", 0.4983, 0.7542, 0.352], ["Si", 0.7521, 0.4976, 0.3501], ["Si", 0.125, 0.125, 0.3064], ["Si", 0.375, 0.375, 0.3064], ["Si", 0.125, 0.625, 0.3064], ["Si", 0.375, 0.875, 0.3064], ["Si", 0.625, 0.125, 0.3064], ["Si", 0.875, 0.375, 0.3064], ["Si", 0.625, 0.625, 0.3064], ["Si", 0.875, 0.875, 0.3064], ["Si", 0.0, 0.0, 0.2626], ["Si", 0.25, 0.25, 0.2626], ["Si", 0.0, 0.5, 0.2626], ["Si", 0.25, 0.75, 0.2626], ["Si", 0.5, 0.0, 0.2626], ["Si", 0.75, 0.25, 0.2626], ["Si", 0.5, 0.5, 0.2626], ["Si", 0.75, 0.75, 0.2626], ["Si", 0.125, 0.375, 0.2188], ["Si", 0.375, 0.125, 0.2188], ["Si", 0.125, 0.875, 0.2188], ["Si", 0.375, 0.625, 0.2188], ["Si", 0.625, 0.375, 0.2188], ["Si", 0.875, 0.125, 0.2188], ["Si", 0.625, 0.875, 0.2188], ["Si", 0.875, 0.625, 0.2188], ["Si", 0.0, 0.25, 0.1751], ["Si", 0.25, 0.0, 0.1751], ["Si", 0.0, 0.75, 0.1751], ["Si", 0.25, 0.5, 0.1751], ["Si", 0.5, 0.25, 0.1751], ["Si", 0.75, 0.0, 0.1751], ["Si", 0.5, 0.75, 0.1751], ["Si", 0.75, 0.5, 0.1751], ["Si", 0.125, 0.125, 0.1313], ["Si", 0.375, 0.375, 0.1313], ["Si", 0.125, 0.625, 0.1313], ["Si", 0.375, 0.875, 0.1313], ["Si", 0.625, 0.125, 0.1313], ["Si", 0.875, 0.375, 0.1313], ["Si", 0.625, 0.625, 0.1313], ["Si", 0.875, 0.875, 0.1313], ["Si", 0.999, 0.0014, 0.0871], ["Si", 0.2486, 0.2525, 0.0866], ["Si", 0.0048, 0.4948, 0.0889], ["Si", 0.2545, 0.7467, 0.089], ["Si", 0.5013, 0.0026, 0.0868], ["Si", 0.7537, 0.247, 0.0889], ["Si", 0.4996, 0.501, 0.0873], ["Si", 0.7505, 0.7517, 0.0874], ["Si", 0.1257, 0.3742, 0.0417], ["Si", 0.3862, 0.1448, 0.0424], ["Si", 0.1277, 0.8733, 0.0465], ["Si", 0.3757, 0.6257, 0.043], ["Si", 0.6323, 0.3768, 0.0473], ["Si", 0.8773, 0.1265, 0.0427], ["Si", 0.631, 0.8804, 0.0428], ["Si", 0.8833, 0.625, 0.0481], ["Si", 0.9772, 0.2709, 0.9984], ["Si", 0.2859, 0.9795, 0.0149], ["Si", 0.0283, 0.7228, 0.0048], ["Si", 0.2349, 0.5165, 0.999], ["Si", 0.5387, 0.2464, 0.9978], ["Si", 0.7343, 0.0263, 0.9981], ["Si", 0.4812, 0.7768, 0.0029], ["Si", 0.7756, 0.485, 0.006], ["O", 0.8935, 0.2806, 0.5542], ["Al", 0.9246, 0.4299, 0.7002], ["O", 0.5027, 0.996, 0.8201], ["O", 0.2813, 0.6209, 0.7413], ["Al", 0.8897, 0.1151, 0.5589], ["O", 0.9878, 0.469, 0.8311], ["Al", 0.6542, 0.6535, 0.9322], ["O", 0.9295, 0.7538, 0.5463], ["O", 0.0619, 0.6576, 0.7704], ["Al", 0.8881, 0.2984, 0.6139], ["O", 0.8729, 0.378, 0.9928], ["Al", 0.3834, 0.3921, 0.6697], ["O", 0.479, 0.8417, 0.615], ["O", 0.5047, 0.3526, 0.5674], ["O", 0.7265, 0.3699, 0.6149], ["O", 0.7688, 0.3204, 0.4799], ["Al", 0.3097, 0.6451, 0.6184], ["O", 0.0001, 0.9159, 0.4757], ["O", 0.1425, 0.8015, 0.8362], ["Al", 0.2115, 0.0133, 0.6819], ["O", 0.2364, 0.5674, 0.8338], ["Al", 0.0301, 0.0167, 0.749], ["Y", 0.4104, 0.6345, 0.8683], ["O", 0.5811, 0.1366, 0.6013], ["O", 0.3906, 0.6439, 0.5695], ["Al", 0.1731, 0.9853, 0.5735], ["Al", 0.8513, 0.4014, 0.5178], ["Al", 0.8011, 0.1887, 0.7056], ["O", 0.402, 0.4, 0.8745], ["Y", 0.1097, 0.7047, 0.7017], ["O", 0.7067, 0.8936, 0.7487], ["O", 0.3795, 0.8871, 0.9898], ["Y", 0.8274, 0.3441, 0.8031], ["Y", 0.4169, 0.3818, 0.8018], ["O", 0.6309, 0.4007, 0.8212], ["Al", 0.1519, 0.1596, 0.8271], ["O", 0.275, 0.7655, 0.6574], ["Y", 0.3957, 0.8486, 0.5407], ["O", 0.7985, 0.0071, 0.534], ["O", 0.792, 0.5458, 0.7836], ["O", 0.0052, 0.2252, 0.9501], ["Al", 0.2161, 0.6799, 0.7921], ["O", 0.4688, 0.4676, 0.4814], ["O", 0.3194, 0.2896, 0.6347], ["O", 0.2552, 0.0463, 0.8448], ["O", 0.9644, 0.375, 0.7508], ["Al", 0.6279, 0.7869, 0.6037], ["O", 0.5368, 0.728, 0.9587], ["O", 0.4778, 0.9836, 0.4919], ["Y", 0.1216, 0.6776, 0.5358], ["Y", 0.4446, 0.1717, 0.5306], ["Al", 0.7015, 0.0587, 0.6281], ["O", 0.9253, 0.73, 0.6885], ["O", 0.2101, 0.3164, 0.8121], ["O", 0.014, 0.1788, 0.8568], ["O", 0.947, 0.9272, 0.8868], ["O", 0.5201, 0.3204, 0.9545], ["Al", 0.4247, 0.6169, 0.7156], ["Al", 0.8011, 0.9892, 0.7811], ["O", 0.32, 0.1855, 0.9218], ["Al", 0.9947, 0.8532, 0.839], ["O", 0.831, 0.3046, 0.8851], ["Y", 0.8177, 0.0929, 0.8761], ["O", 0.8421, 0.1322, 0.6136], ["O", 0.1697, 0.1692, 0.6919], ["O", 0.311, 0.2446, 0.4881], ["O", 0.3746, 0.9964, 0.6897], ["Al", 0.7742, 0.5223, 0.6275], ["O", 0.1266, 0.1171, 0.4547], ["O", 0.1197, 0.9218, 0.7151], ["O", 0.8991, 0.7211, 0.8366], ["O", 0.336, 0.7969, 0.7962], ["O", 0.9586, 0.9424, 0.7932], ["O", 0.2782, 0.7639, 0.4892], ["Y", 0.4908, 0.1678, 0.71], ["O", 0.6243, 0.623, 0.4526], ["O", 0.9228, 0.482, 0.6128], ["O", 0.6247, 0.1249, 0.987], ["O", 0.1783, 0.0452, 0.6267], ["O", 0.4947, 0.7656, 0.7078], ["O", 0.0698, 0.3035, 0.6154], ["O", 0.614, 0.1446, 0.4589], ["Al", 0.5848, 0.2949, 0.6109], ["O", 0.7501, 0.932, 0.8359], ["Al", 0.1421, 0.4419, 0.843], ["O", 0.1306, 0.6234, 0.9884], ["O", 0.5624, 0.5312, 0.734], ["Al", 0.9382, 0.5993, 0.801], ["O", 0.9589, 0.7859, 0.9657], ["O", 0.4666, 0.5728, 0.8054], ["O", 0.7258, 0.5396, 0.9614], ["O", 0.7134, 0.8974, 0.6333], ["O", 0.6361, 0.7404, 0.5502], ["O", 0.6734, 0.1131, 0.6821], ["O", 0.168, 0.5751, 0.6019], ["Al", 0.7527, 0.7776, 0.8501], ["Y", 0.5298, 0.8391, 0.7811], ["Al", 0.6302, 0.5555, 0.7977], ["O", 0.2939, 0.4569, 0.957], ["O", 0.8935, 0.2879, 0.6736], ["Al", 0.783, 0.6898, 0.5297], ["O", 0.3758, 0.8454, 0.8822], ["O", 0.5852, 0.5703, 0.8922], ["O", 0.0757, 0.4817, 0.6835], ["O", 0.1219, 0.6273, 0.4592], ["Y", 0.1519, 0.3106, 0.7397], ["O", 0.7831, 0.5077, 0.6866], ["O", 0.0239, 0.0187, 0.5551], ["Al", 0.0768, 0.4644, 0.626], ["O", 0.383, 0.5513, 0.6622], ["O", 0.5982, 0.1638, 0.8732], ["O", 0.3542, 0.3456, 0.7237], ["O", 0.7889, 0.9891, 0.9503], ["Y", 0.5389, 0.5321, 0.5399], ["O", 0.201, 0.8267, 0.5689], ["O", 0.761, 0.5291, 0.5389], ["Al", 0.8703, 0.8599, 0.9298], ["Al", 0.413, 0.8497, 0.6665], ["Al", 0.1828, 0.2085, 0.6361], ["Al", 0.2781, 0.886, 0.8392], ["Y", 0.746, 0.7728, 0.6915], ["O", 0.6375, 0.7106, 0.8203], ["O", 0.7529, 0.7633, 0.9078], ["O", 0.7916, 0.7678, 0.481], ["Y", 0.422, 0.051, 0.8901], ["O", 0.3176, 0.0373, 0.5553], ["O", 0.7531, 0.1394, 0.8051], ["O", 0.5438, 0.3451, 0.6681], ["O", 0.7164, 0.303, 0.7351], ["O", 0.5016, 0.2059, 0.7772], ["Y", 0.6167, 0.3701, 0.8951], ["O", 0.976, 0.482, 0.4936], ["O", 0.117, 0.1314, 0.7731], ["O", 0.1392, 0.3742, 0.8946], ["Al", 0.5903, 0.1303, 0.8166], ["Al", 0.9192, 0.9074, 0.5229], ["Al", 0.9956, 0.2915, 0.8984], ["O", 0.8834, 0.0761, 0.734], ["Al", 0.3006, 0.3425, 0.9158], ["Al", 0.653, 0.4244, 0.7058], ["O", 0.6823, 0.653, 0.6303]]}, "structure_after_r2scan": {"lattice_angstrom": [[10.88, 0.0, 0.0], [0.0, 10.88, 0.0], [0.0, 0.0, 31.074]], "sites_fractional": [["Si", 0.0282, 0.009, 0.435], ["Si", 0.2313, 0.219, 0.4409], ["Si", 0.0142, 0.5219, 0.4417], ["Si", 0.2288, 0.7286, 0.4383], ["Si", 0.5209, 0.0284, 0.4426], ["Si", 0.7222, 0.2395, 0.4356], ["Si", 0.5183, 0.5204, 0.434], ["Si", 0.725, 0.7315, 0.4328], ["Si", 0.1241, 0.3725, 0.3999], ["Si", 0.3742, 0.1215, 0.3953], ["Si", 0.1323, 0.8723, 0.3914], ["Si", 0.3706, 0.6244, 0.3939], ["Si", 0.62, 0.3752, 0.3905], ["Si", 0.8725, 0.1219, 0.3977], ["Si", 0.6203, 0.883, 0.3956], ["Si", 0.8746, 0.6228, 0.3942], ["Si", 0.9975, 0.2505, 0.3529], ["Si", 0.2549, 0.9991, 0.3491], ["Si", 0.9994, 0.749, 0.35], ["Si", 0.246, 0.4955, 0.3515], ["Si", 0.4946, 0.2476, 0.3495], ["Si", 0.7508, 0.0007, 0.3509], ["Si", 0.4968, 0.7535, 0.351], ["Si", 0.7512, 0.4986, 0.3493], ["Si", 0.125, 0.125, 0.3064], ["Si", 0.375, 0.375, 0.3064], ["Si", 0.125, 0.625, 0.3064], ["Si", 0.375, 0.875, 0.3064], ["Si", 0.625, 0.125, 0.3064], ["Si", 0.875, 0.375, 0.3064], ["Si", 0.625, 0.625, 0.3064], ["Si", 0.875, 0.875, 0.3064], ["Si", 0.0, 0.0, 0.2626], ["Si", 0.25, 0.25, 0.2626], ["Si", 0.0, 0.5, 0.2626], ["Si", 0.25, 0.75, 0.2626], ["Si", 0.5, 0.0, 0.2626], ["Si", 0.75, 0.25, 0.2626], ["Si", 0.5, 0.5, 0.2626], ["Si", 0.75, 0.75, 0.2626], ["Si", 0.125, 0.375, 0.2188], ["Si", 0.375, 0.125, 0.2188], ["Si", 0.125, 0.875, 0.2188], ["Si", 0.375, 0.625, 0.2188], ["Si", 0.625, 0.375, 0.2188], ["Si", 0.875, 0.125, 0.2188], ["Si", 0.625, 0.875, 0.2188], ["Si", 0.875, 0.625, 0.2188], ["Si", 0.0, 0.25, 0.1751], ["Si", 0.25, 0.0, 0.1751], ["Si", 0.0, 0.75, 0.1751], ["Si", 0.25, 0.5, 0.1751], ["Si", 0.5, 0.25, 0.1751], ["Si", 0.75, 0.0, 0.1751], ["Si", 0.5, 0.75, 0.1751], ["Si", 0.75, 0.5, 0.1751], ["Si", 0.125, 0.125, 0.1313], ["Si", 0.375, 0.375, 0.1313], ["Si", 0.125, 0.625, 0.1313], ["Si", 0.375, 0.875, 0.1313], ["Si", 0.625, 0.125, 0.1313], ["Si", 0.875, 0.375, 0.1313], ["Si", 0.625, 0.625, 0.1313], ["Si", 0.875, 0.875, 0.1313], ["Si", 0.9986, 0.0018, 0.0867], ["Si", 0.2479, 0.2521, 0.0859], ["Si", 0.0049, 0.494, 0.0881], ["Si", 0.2553, 0.7461, 0.0883], ["Si", 0.5023, 0.9978, 0.0855], ["Si", 0.7528, 0.2479, 0.0887], ["Si", 0.4987, 0.5017, 0.0868], ["Si", 0.7494, 0.7522, 0.0863], ["Si", 0.1235, 0.3717, 0.0392], ["Si", 0.3845, 0.1407, 0.0418], ["Si", 0.1246, 0.8706, 0.0457], ["Si", 0.373, 0.6233, 0.0408], ["Si", 0.6309, 0.3771, 0.0468], ["Si", 0.8744, 0.1265, 0.0418], ["Si", 0.627, 0.874, 0.0383], ["Si", 0.8816, 0.624, 0.0472], ["Si", 0.9695, 0.2716, 0.996], ["Si", 0.2879, 0.9713, 0.0148], ["Si", 0.0258, 0.7212, 0.0035], ["Si", 0.2298, 0.5174, 0.9965], ["Si", 0.5344, 0.2461, 0.9982], ["Si", 0.7297, 0.0294, 0.9971], ["Si", 0.4743, 0.7687, 0.9968], ["Si", 0.7725, 0.4859, 0.0049], ["O", 0.8724, 0.2926, 0.5512], ["Al", 0.8972, 0.4317, 0.6988], ["O", 0.4866, 0.9898, 0.8185], ["O", 0.2576, 0.6113, 0.7404], ["Al", 0.8702, 0.1264, 0.5542], ["O", 0.9776, 0.4663, 0.8306], ["Al", 0.649, 0.6509, 0.9288], ["O", 0.9105, 0.7634, 0.5435], ["O", 0.0395, 0.6563, 0.7701], ["Al", 0.8611, 0.3079, 0.6111], ["O", 0.87, 0.3826, 0.988], ["Al", 0.3589, 0.386, 0.6678], ["O", 0.459, 0.8491, 0.6135], ["O", 0.4793, 0.3566, 0.5658], ["O", 0.6989, 0.3813, 0.6112], ["O", 0.7728, 0.3248, 0.4735], ["Al", 0.2844, 0.6426, 0.6161], ["O", 0.9937, 0.9154, 0.4733], ["O", 0.1286, 0.7993, 0.8335], ["Al", 0.1863, 0.0193, 0.6791], ["O", 0.2252, 0.5686, 0.8322], ["Al", 0.0088, 0.0206, 0.7465], ["Y", 0.3875, 0.6235, 0.8764], ["O", 0.5622, 0.1415, 0.5965], ["O", 0.3698, 0.6494, 0.5682], ["Al", 0.1512, 0.9918, 0.5706], ["Al", 0.8383, 0.4119, 0.5137], ["Al", 0.776, 0.1908, 0.704], ["O", 0.3899, 0.4056, 0.8741], ["Y", 0.0824, 0.7079, 0.7016], ["O", 0.6803, 0.8989, 0.7491], ["O", 0.3755, 0.8845, 0.9846], ["Y", 0.805, 0.3433, 0.8029], ["Y", 0.4081, 0.3999, 0.7949], ["O", 0.6083, 0.394, 0.8232], ["Al", 0.1391, 0.161, 0.8251], ["O", 0.2535, 0.7622, 0.6556], ["Y", 0.3771, 0.8549, 0.5391], ["O", 0.7835, 0.0212, 0.5259], ["O", 0.7695, 0.5453, 0.7945], ["O", 0.9943, 0.2225, 0.9477], ["Al", 0.1965, 0.6809, 0.7904], ["O", 0.4677, 0.4754, 0.4798], ["O", 0.2868, 0.295, 0.6311], ["O", 0.2386, 0.0433, 0.8422], ["O", 0.9357, 0.374, 0.749], ["Al", 0.6064, 0.7919, 0.6019], ["O", 0.5122, 0.7124, 0.9499], ["O", 0.4681, 0.9916, 0.4902], ["Y", 0.1009, 0.6842, 0.5325], ["Y", 0.4246, 0.1761, 0.5302], ["Al", 0.6809, 0.0646, 0.6244], ["O", 0.8975, 0.7302, 0.6879], ["O", 0.1982, 0.3175, 0.8099], ["O", 0.0005, 0.181, 0.8545], ["O", 0.9387, 0.9294, 0.8855], ["O", 0.5044, 0.3218, 0.9558], ["Al", 0.3944, 0.616, 0.7106], ["Al", 0.781, 0.9926, 0.7805], ["O", 0.3094, 0.1852, 0.9176], ["Al", 0.984, 0.8576, 0.837], ["O", 0.8158, 0.3034, 0.8838], ["Y", 0.8063, 0.0946, 0.8767], ["O", 0.8184, 0.1406, 0.6085], ["O", 0.1342, 0.1727, 0.6893], ["O", 0.3024, 0.2526, 0.4845], ["O", 0.349, 0.9993, 0.6867], ["Al", 0.7471, 0.5286, 0.6298], ["O", 0.1217, 0.118, 0.4517], ["O", 0.093, 0.9257, 0.7111], ["O", 0.8886, 0.7264, 0.8378], ["O", 0.3067, 0.8081, 0.7858], ["O", 0.9406, 0.9412, 0.7903], ["O", 0.2718, 0.7674, 0.4865], ["Y", 0.4716, 0.1647, 0.712], ["O", 0.6215, 0.6273, 0.4462], ["O", 0.8945, 0.4915, 0.6132], ["O", 0.624, 0.1303, 0.9837], ["O", 0.1546, 0.0514, 0.6237], ["O", 0.4726, 0.7619, 0.7045], ["O", 0.0396, 0.3112, 0.613], ["O", 0.6134, 0.146, 0.4541], ["Al", 0.5613, 0.2984, 0.609], ["O", 0.7423, 0.9424, 0.8364], ["Al", 0.1321, 0.441, 0.8415], ["O", 0.127, 0.6243, 0.9845], ["O", 0.5066, 0.5105, 0.7301], ["Al", 0.921, 0.5993, 0.8042], ["O", 0.9582, 0.7868, 0.9644], ["O", 0.4615, 0.5903, 0.8117], ["O", 0.7137, 0.5453, 0.9623], ["O", 0.6966, 0.9038, 0.6285], ["O", 0.6174, 0.7459, 0.5484], ["O", 0.6523, 0.1121, 0.6788], ["O", 0.1412, 0.5795, 0.5982], ["Al", 0.7476, 0.7919, 0.8527], ["Y", 0.5087, 0.8222, 0.7825], ["Al", 0.6228, 0.5632, 0.8234], ["O", 0.2859, 0.4674, 0.9518], ["O", 0.8621, 0.2926, 0.671], ["Al", 0.7643, 0.6984, 0.5271], ["O", 0.3591, 0.8329, 0.8754], ["O", 0.5989, 0.565, 0.8844], ["O", 0.0471, 0.4872, 0.6818], ["O", 0.116, 0.6318, 0.455], ["Y", 0.1285, 0.3123, 0.7388], ["O", 0.7505, 0.5072, 0.688], ["O", 0.0042, 0.0291, 0.5511], ["Al", 0.0499, 0.4717, 0.6243], ["O", 0.3536, 0.5455, 0.6585], ["O", 0.5796, 0.1558, 0.8734], ["O", 0.3293, 0.3294, 0.7206], ["O", 0.7865, 0.9939, 0.9493], ["Y", 0.5213, 0.5358, 0.5405], ["O", 0.1789, 0.8337, 0.565], ["O", 0.7431, 0.537, 0.5318], ["Al", 0.8679, 0.864, 0.9301], ["Al", 0.389, 0.8514, 0.6647], ["Al", 0.1511, 0.2145, 0.634], ["Al", 0.2635, 0.8849, 0.8332], ["Y", 0.7225, 0.7904, 0.6896], ["O", 0.6329, 0.7271, 0.8246], ["O", 0.7447, 0.7704, 0.9097], ["O", 0.7759, 0.7796, 0.4787], ["Y", 0.404, 0.0412, 0.8883], ["O", 0.2957, 0.0416, 0.5518], ["O", 0.7313, 0.1424, 0.8034], ["O", 0.5189, 0.3386, 0.6653], ["O", 0.6851, 0.299, 0.7337], ["O", 0.4776, 0.2083, 0.7791], ["Y", 0.5968, 0.354, 0.8947], ["O", 0.9678, 0.4921, 0.4913], ["O", 0.0984, 0.1325, 0.7714], ["O", 0.1281, 0.3729, 0.893], ["Al", 0.5699, 0.1278, 0.8163], ["Al", 0.9012, 0.9157, 0.5185], ["Al", 0.9828, 0.2921, 0.8965], ["O", 0.8606, 0.0786, 0.7324], ["Al", 0.2882, 0.3423, 0.914], ["Al", 0.6195, 0.4222, 0.7061], ["O", 0.6579, 0.66, 0.6298]]}, "definitions": "The barrier for holes is the channel's valence edge less the insulator's, and that for electrons is the insulator's conduction edge less the channel's. By our own rule, the glass's valence edge passes over one filled level for every 20 anions, which in oxides usually puts it 0.2 to 0.7 eV under the highest, and with nitrogen can put it further. Its conduction edge passes over up to as many empty levels that are spread over fewer than ten atoms.", "run_times": ["r²SCAN and HSE06 on the channel's crystal in our DFT code (8 atoms): 26 s on 16 vCPUs (Intel Xeon).", "melt, quench and vibrations of the glass with PET-MAD, 6 runs (115 atoms): 1,015 to 2,264 s each on 4 vCPUs (AMD EPYC, Intel Xeon).", "r²SCAN relaxation of the glass in our DFT code, 6 runs (115 atoms): 102 to 998 s each on 16 vCPUs (AMD EPYC, Intel Xeon).", "levels of the glass in our DFT code, once with HSE06 and twice with dielectric-dependent PBE0, 6 runs (115 atoms): 194 to 282 s each on 16 vCPUs (AMD EPYC, Intel Xeon).", "melt and quench of the insulator on the channel with PET-MAD, 10 runs (229 atoms): 695 to 1,360 s each on 16 vCPUs (AMD EPYC, Intel Xeon).", "r²SCAN relaxation of the stack in our DFT code, 10 runs (229 atoms): 89 to 233 s each on 16 vCPUs (AMD EPYC, Intel Xeon)."]}